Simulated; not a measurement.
{"formula": "NiIr3", "space_group": "P-6m2", "property": "Mössbauer parameters", "of": {"nucleus": "193Ir"}, "method": {"name": "r²SCAN", "program": "dft", "known_error": "These runs use the DFT code's usual PAW data, as the ground state did."}, "notes": ["The hyperfine field rests on the calculated magnetic order, leaves out its orbital and dipolar parts, which can be as large, and isn't given as a value. It has hardly been tested at this nucleus, and may be several times off.", "Spin–orbit coupling is left out, which can move the gradients at and beside Ir. In our tests it moved some heavy elements' by next to nothing, and Bi's in Bi₂Se₃ by over half.", "The gradients are those of the magnetic state, whose order, uneven filling of the orbitals or slight distortion can give a site a gradient or an asymmetry that the structure's symmetry forbids.", "The remaining notes are on the crystal's structure and ground state.", "r²SCAN can give a metal moments that are too large, or that the real one lacks, and can choose the wrong order."], "caution": "Some of these results are doubtful; see the notes after them.", "values": {"sites": {"Ir1": {"isomer_shift_mm_per_s": 0.04, "quadrupole_splitting_mm_per_s": 0.43, "Vzz_1e21_V_per_m2": 2.79, "asymmetry": 0, "Vzz_axis": "along c", "contact_hyperfine_field_T": null}, "Ir2": {"isomer_shift_mm_per_s": 0.26, "quadrupole_splitting_mm_per_s": 0.4, "Vzz_1e21_V_per_m2": 2.6, "asymmetry": 0, "Vzz_axis": "along c", "contact_hyperfine_field_T": null}}, "mean_isomer_shift_mm_per_s": 0.18}, "structure": {"cell": {"a": 2.705, "c": 8.523}, "sites": [["Ni", "1a", 0, 0, 0], ["Ir", "1b", 0, 0, 0.5], ["Ir", "2h", "1/3", "2/3", 0.24]], "relaxed_in": "r²SCAN", "starting_structure": "a calculated one from the Alexandria database"}, "ground_state": {"method": "r²SCAN", "program": "dft", "energy_above_hull_meV_per_atom": 86, "magnetic_order": "antiferromagnetic"}, "notes_on_the_results": {"notes": ["The parameters are for atoms at rest. Velocities are for the γ ray of 73 keV. The splitting has the sign of eQVzz, for the ground level's tabulated quadrupole moment Q of +751 mb (Stone, IAEA, INDC(NDS)-0833, 2021). A site's number counts its element's sites in the structure's order.", "At Ir1, a coarser mesh of k-points changes the quadrupole splitting by 0.06 mm/s.", "At Ir1 the calculation gives a contact hyperfine field of zero.", "At Ir2 the calculation gives a contact hyperfine field of size 18.0 T.", "By Löwdin's projections in the DFT code, Ir1's d orbitals hold 7.86 electrons, and dxy + dx²−y² − (dxz + dyz)/2 − dz² is +0.04, with z along the axis of Vzz; Ir2's d orbitals hold 7.91 electrons, and dxy + dx²−y² − (dxz + dyz)/2 − dz² is −0.08, with z along the axis of Vzz. These counts move charge from anions to cations, so they compare only between sites with like neighbours, and to about 0.03 electron. A positive imbalance makes Vzz more positive, but uneven p orbitals, which aren't counted, often outweigh it.", "The isomer shift is against Ir metal, from the density at the nucleus by a straight line that is fitted to the measured shifts of 7 sites. So few sites make the known error itself unsure, and five of them are complex ions, which we calculated in salts of our own choice.", "The remaining notes are on the crystal's structure and ground state.", "Another structure of this formula, one from the Materials Project in space group I4/mmm, lies 67 meV per atom below the crystal."]}, "run_times": {"this_property": ["r²SCAN single point with electric field gradients, 3 runs (8 atoms, 4,500 k-points, spin-polarised): 58 s to 2.5 min each on 16 vCPUs (Intel Xeon), summing to 5.4 min.", "r²SCAN search for the lowest filling of the orbitals with electric field gradients (8 atoms, 4,500 k-points, spin-polarised): 5.2 min on 16 vCPUs (Intel Xeon).", "r²SCAN single point with electric field gradients on a coarser k-mesh as a check (8 atoms, 2,116 k-points, spin-polarised): 2.8 min on 4 vCPUs (Intel Xeon).", "r²SCAN single point (8 atoms, 972 k-points, spin-polarised): 2.5 min on 4 vCPUs (Intel Xeon).", "Together these used 3.2 vCPU-hours."]}}